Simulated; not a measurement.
{"formula": "MgInGaO4", "space_group": "R3m", "property": "Raman spectrum", "method": {"name": "harmonic modes at Γ, from force constants, Born charges and Raman tensors by perturbation theory in r²SCAN, with Placzek's formula for a powder's areas at 532 nm and 300 K, off resonance", "program": "The DFT code, with our own scripts for the modes, their symmetries and their areas", "known_error": "In our tests on 40 insulators, half of 110 measured Raman lines were met within 1.4%, and nine in ten within 7%; the line of largest area was the one that is measured strongest in 8 of 10 crystals (whose spectra we took from memory), and no efficiency was set against a measured one."}, "notes": ["Strongest means of largest area. Widths aren't calculated, and a narrow line may stand taller.", "Only a few kinds of bond are examined in naming a mode's motion, so it may also stretch others.", "Stability away from Γ wasn't calculated.", "The remaining notes are on the crystal's structure and ground state.", "The gap in r²SCAN is typically 20 to 30% too narrow, by our tests."], "caution": "Some of these results are doubtful; see the notes after them.", "values": {"lines_allowed_by_symmetry": 12, "strongest_line_cm-1": 598, "strongest_line_percent_of_area": 39, "strongest_line_efficiency_1e-9_per_cm_per_sr": 37, "total_efficiency_1e-9_per_cm_per_sr": 96, "lines": [{"frequency_cm-1": 104, "symmetry": "E", "area_percent_of_strongest": 18, "kinetic_energy_and_motion": "In 43%, Ga 33%, O 16%"}, {"frequency_cm-1": 190, "symmetry": "A1", "area_percent_of_strongest": 41, "kinetic_energy_and_motion": "In 46%, O 30%, Ga 24%"}, {"frequency_cm-1": 196, "symmetry": "E", "area_percent_of_strongest": 17, "kinetic_energy_and_motion": "Mg 48%, Ga 28%, O 24%"}, {"frequency_cm-1": 325, "symmetry": "A1", "area_percent_of_strongest": 14, "kinetic_energy_and_motion": "Mg 70%, O 20%; stretches Mg–O"}, {"frequency_cm-1": 355, "symmetry": "E", "area_percent_of_strongest": 9, "kinetic_energy_and_motion": "O 85%"}, {"frequency_cm-1": 358, "symmetry": "E", "area_percent_of_strongest": 19, "kinetic_energy_and_motion": "O 97%"}, {"frequency_cm-1": 370, "symmetry": "A1", "area_percent_of_strongest": 8, "kinetic_energy_and_motion": "O 59%, Ga 41%"}, {"frequency_cm-1": 523, "symmetry": "E", "area_percent_of_strongest": 2, "kinetic_energy_and_motion": "O 76%, Mg 15%; stretches Ga–O"}, {"frequency_cm-1": 537, "symmetry": "A1", "area_percent_of_strongest": 5, "kinetic_energy_and_motion": "O 86%"}, {"frequency_cm-1": 563, "symmetry": "E", "area_percent_of_strongest": 11, "kinetic_energy_and_motion": "O 79%, Mg 18%; stretches Mg–O"}, {"frequency_cm-1": 598, "symmetry": "A1", "area_percent_of_strongest": 100, "kinetic_energy_and_motion": "O 93%"}, {"frequency_cm-1": 669, "symmetry": "A1", "area_percent_of_strongest": 12, "kinetic_energy_and_motion": "O 88%; stretches Ga–O"}], "optical_modes_by_where_symmetry_allows_them": {"Raman and infrared": "6A1 + 6E"}, "mean_electronic_permittivity": 3.67}, "structure": {"cell": {"a": 3.337, "c": 25.276}, "sites": [["Mg", "3a", 0, 0, 0], ["In", "3a", 0, 0, 0.2136], ["Ga", "3a", 0, 0, 0.4279], ["O", "3a", 0, 0, 0.0917], ["O", "3a", 0, 0, 0.3507], ["O", "3a", 0, 0, 0.504], ["O", "3a", 0, 0, 0.9212]], "relaxed_in": "r²SCAN", "starting_structure": "a calculated one, made by putting other elements into a structure from the Materials Project or the Crystallography Open Database and relaxing it with the learned potential PET-OMat"}, "ground_state": {"method": "r²SCAN", "program": "dft", "energy_above_hull_meV_per_atom": 30, "magnetic_order": "none"}, "notes_on_the_results": {"notes": ["In the vibration at 598 cm⁻¹, with the largest move of an atom taken as 0.1 Å, the first-order changes of length include 0.00 to +0.11 Å for Ga–O (1.92 to 1.95 Å long, and changing most at 1.95), −0.09 to −0.01 Å for Mg–O (1.98 to 2.32 Å long, and changing most at 1.99) and −0.02 to +0.05 Å for In–O (2.19 to 2.21 Å long, and changing most at 2.19).", "For the three strongest lines, the sites with at least 15% of the kinetic energy are: O2 (48%) and O4 (41%) in the A1 line at 598 cm⁻¹; In (46%), Ga (24%) and O1 (20%) in the A1 line at 190 cm⁻¹; O3 (79%) and O4 (18%) in the E line at 358 cm⁻¹. An element's sites are numbered in the structure's order.", "With a least direct gap of only 2.89 eV in r²SCAN, the Raman strengths are rough, and in our test a gap of 1.2 eV gave ZnO the wrong strongest line. They grow fast as a gap narrows, so any error in the gap shows in them, and a laser of 2.33 eV that is near the real gap, or above it, gives other strengths, by resonance.", "Polar modes are given at their transverse frequencies, with only the Raman area that is scattered within about 15 cm⁻¹ of those. Their longitudinal and oblique waves scatter at other frequencies, up to 683 cm⁻¹, and are left out of the lines, the total and the shares."]}, "run_times": {"this_property": ["r²SCAN DFPT Γ-point phonons, permittivity and Born charges with their ground state (7 atoms, 256 k-points, further k-points of its own for the field's response): 24 s on 16 vCPUs (Intel Xeon).", "r²SCAN DFPT Raman tensors and χ⁽²⁾ with their ground state (7 atoms, 121 k-points, 392-point k-mesh for the density and further k-points of its own for the field's response): 97 s on 16 vCPUs (Intel Xeon).", "Together these used 32 vCPU-minutes."]}}